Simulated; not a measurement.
{"material": "amorphous Zn₄₆Si₃₀Ga₂₄ oxide", "nominal_atomic_percent": {"Ga": 9.92, "O": 58.68, "Si": 12.4, "Zn": 19.01}, "how_its_cells_were_made": "The learned potential PET-MAD-S 1.6 cooled 6 melts of about 100 atoms (starting temperature 3300 to 4100 K) at 72 to 90 K/ps, with its pressure corrected to DFT's, to 45% of their starting temperature, and then to 300 K in a few ps. VASP, in r²SCAN+rVV10 without spin, then relaxed each glass's atoms and volume at 0 K. Springs kept the hot anions from pairing. So fast a quench leaves more disorder than a real glass has, and the composition may really crystallise or unmix.", "cell": "Number 4 of 6. One cell's values scatter about the glass's.", "atoms_in_the_cell": {"Ga": 10, "O": 60, "Si": 13, "Zn": 19}, "structure": {"method": "A learned potential's quench, last relaxed in r²SCAN+rVV10 by our DFT code.", "cubic_cell_side_angstrom": 10.98, "positions_angstrom": {"Ga": [[8.73, 4.57, 8.53], [2.16, 2.85, 6.75], [8.24, 10.14, 4.72], [2.15, 2.29, 3.62], [5.23, 6.91, 1.91], [8.2, 6.31, 1.33], [9.57, 9.41, 7.59], [0.87, 3.7, 9.58], [5.36, 0.76, 2.27], [4.32, 8.15, 6.93]], "O": [[4.15, 9.37, 8.32], [3.7, 5.86, 1.82], [8.81, 0.92, 4.87], [1.62, 5.41, 10.27], [3.35, 0.67, 9.54], [4.72, 0.76, 7.3], [4.44, 10.29, 2.91], [10.61, 5.35, 5.4], [3.97, 3.25, 6.58], [10.95, 4.15, 3.13], [1.22, 10.18, 4.87], [10.33, 7.91, 10.15], [1.88, 1.08, 6.92], [2.87, 3.59, 2.54], [5.76, 7.16, 6.5], [0.04, 2.91, 0.89], [8.95, 2.74, 7.95], [6.32, 2.43, 6.1], [1.66, 4.09, 7.94], [9.79, 5.37, 1.2], [8.63, 7.83, 2.26], [3.56, 1.49, 4.38], [5.48, 2.78, 8.73], [6.88, 0.08, 1.39], [5.89, 10.95, 9.53], [4.44, 5.12, 9.7], [10.51, 0.23, 0.86], [7.9, 6.23, 4.76], [10.17, 4.6, 9.59], [4.19, 9.39, 5.44], [8.62, 3.69, 5.08], [8.5, 9.11, 6.13], [5.01, 7.66, 3.61], [8.63, 3.18, 2.07], [0.12, 1.93, 9.33], [8.45, 1.51, 10.16], [2.03, 5.62, 4.02], [1.39, 3.33, 5.06], [7.98, 6.74, 10.57], [8.76, 5.66, 7.05], [6.15, 2.28, 3.09], [5.82, 8.31, 1.01], [6.24, 3.51, 10.96], [9.67, 0.18, 8.12], [2.84, 7.19, 7.51], [9.47, 9.91, 3.31], [6.63, 5.66, 2.02], [6.98, 4.9, 8.79], [0.26, 8.53, 1.75], [8.23, 9.39, 10.85], [10.55, 7.56, 4.1], [0.17, 8.61, 7.24], [8.33, 8.32, 8.49], [0.64, 1.46, 2.96], [4.65, 4.83, 4.12], [1.34, 9.82, 9.58], [2.63, 3.01, 10.46], [1.99, 0.94, 0.84], [4.57, 1.48, 0.74], [6.63, 9.67, 4.01]], "Si": [[3.18, 1.56, 10.9], [5.78, 4.22, 9.56], [4.51, 10.88, 8.66], [5.01, 9.27, 4.02], [10.1, 8.4, 2.83], [3.32, 5.01, 3.19], [8.95, 5.23, 5.48], [0.72, 4.72, 4.43], [5.14, 2.33, 7.2], [9.53, 1.57, 8.95], [10.06, 3.89, 1.82], [0.51, 1.38, 1.31], [8.73, 8.06, 10.04]], "Zn": [[7.26, 9.2, 2.09], [6.24, 9.53, 10.67], [1.69, 8.43, 8.39], [5.96, 6.21, 4.79], [0.41, 9.42, 0.15], [8.1, 2.34, 3.71], [8.66, 0.21, 0.61], [10.78, 0.17, 4.18], [10.87, 6.15, 10.61], [3.17, 4.75, 0.25], [4.97, 2.9, 4.6], [6.46, 1.63, 10.41], [0.5, 8.49, 5.39], [6.62, 3.73, 1.83], [8.24, 2.19, 6.29], [2.85, 5.55, 8.5], [1.22, 0.39, 8.55], [2.83, 10.98, 5.5], [7.65, 7.37, 6.83]]}}, "density": {"method": "The volume that VASP's r²SCAN+rVV10 gave after the learned potential's quench.", "known_error": "It was 4% from the measured density (root mean square) in 45 oxide glasses and dense films.", "g_per_cm3": 4.1}, "thermal_conductivity": {"method": "Calculated by the harmonic theory of Allen and Feldman, in r²SCAN+rVV10 without spin, by our plane-wave PAW DFT code. That relaxed the cell's atoms again at its volume, to 0.003 eV/Å, and found its force constants by perturbation theory, at 500 eV and Γ. They were interpolated to 4×4×4 wavevectors, with the long-ranged forces of the Born charges. A mode's diffusivity sums its couplings to the others by the heat flux, and we gave that sum's delta function a Gaussian's standard deviation of 1.1 meV, which is four spacings of the lower half of the modes. The modes have Bose–Einstein statistics, and the structure is frozen at every temperature. Anharmonicity, the long free paths of sound waves, any electrons' heat and a film's interfaces are left out.", "known_error": "It usually reads low, and it failed its check on films. For about 55 bulk oxide glasses at room temperature, it gave a median 0.8 of the measured value, and 0.65 to 1.1 for eight in ten. About a quarter of those were measured as diffusivities, which we multiplied by our own heat capacities. For 19 oxide and nitride films the median was 0.8 too, but that range was 0.5 to 1.6, and it predicted the changes between one laboratory's films no better than assuming none. In–Zn and In–Ga–Zn oxides read 0.45 to 0.75, and no oxide of Hf or Zr could be checked. Other temperatures are nearly unchecked, and the cold values can be much lower still, as Si₃N₄'s was at 100 K.", "at_300_k_w_per_m_k": 0.672, "along_x_y_and_z_at_300_k_w_per_m_k": [0.673, 0.652, 0.691], "by_temperature_w_per_m_k": {"100 K": 0.417, "150 K": 0.527, "200 K": 0.594, "250 K": 0.639, "300 K": 0.672, "400 K": 0.715, "500 K": 0.741, "600 K": 0.758}}, "dielectric_response": {"method": "Perturbation theory in r²SCAN+rVV10 by our DFT code, on a shifted 2×2×2 mesh, with the ions' part from the harmonic modes at Γ. One soft mode can dominate that part in a cell.", "known_error": "These weren't themselves checked against measurements. In 356 oxide cells both constants were a median 2% above those of a method in VASP, whose static constant erred by about 25% against measured oxides. That one was 1.6 to 1.8 times too high for five of nine films with much La or Zr, and only 0.4 to 0.6 of the four highest measured constants, those of Nb₂O₅, SrTa₂O₆, LaLuO₃ and a bismuth borate.", "electronic_dielectric_constant": 3.02, "static_dielectric_constant": 8.5, "mean_born_charges_e": {"Ga": 2.79, "O": -1.81, "Si": 3.21, "Zn": 2.05}}, "run_times": ["r²SCAN+rVV10 relaxation, perturbation theory with a field and Allen–Feldman sums in our DFT code (102 atoms): 513 s on 16 vCPUs (AMD EPYC)."]}